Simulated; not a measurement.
{"fragment": "SiF", "formula": "SiF", "face": "TaSi₂(10-12)", "about": "Part of a network of reactions for the thermal atomic layer deposition of TaSi2 on itself. The slab was cut from the crystal at rev-vdW-DF2's lattice (a = 4.800, c = 6.586 Å), and is 7.6 Å thick, with its lowest 52% of atoms held and Si outermost. In rev-vdW-DF2 it had the lowest surface energy of 24 endings of 6 low-index faces that aren't polar, each in its smallest cell, at chemical potentials midway between those of the film's equilibria with its two neighbouring solids. In rev-vdW-DF2's tests of this slab with Cl, CO and an adatom, a finer k-mesh than the energies' moved an energy of adsorption by up to 0.009 eV (0.6%), a wider cell (where the site was the same) by 0.01 eV (0.7%), and more held layers by 0.06 eV (3.8%), where the percentages are of those energies' mean size.", "method": "Plane-wave PAW DFT. rev-vdW-DF2 made the structures and vibrations, from starts that learned potentials proposed, and r²SCAN+rVV10, optB88-vdW and RPBE are single points on those structures. optB88-vdW is close kin to rev-vdW-DF2, so their agreement shows little, and RPBE has no dispersion, so it binds large fragments too weakly. A star marks what is adsorbed. Each fragment is alone in its cell on a clean face, where a film that grows is crowded and rough. Energies are electronic, with no zero-point energy unless they say so. The slab is Ta27Si60, with its lowest 45 atoms held, in a cell of 1.53 nm² by 22.5 Å, with a dipole correction. Its k-mesh is 2×2 shifted for structures and 3×3 shifted for energies, which are extrapolated from a Gaussian smearing of 0.2 eV. Each energy had a search for lower electronic states. rev-vdW-DF2's also tested for a magnet, and the other methods have spin only where it found one. Free molecules and solids were relaxed in rev-vdW-DF2 too, in cells and meshes of their own, and each method has one cutoff for them and the slab. Atoms count as bonded within 1.22 times the sum of their covalent radii plus 0.1 Å, and hollows of different stacking aren't told apart. Wavenumbers are with the slab held still, so by the reduced mass the stretch of a bond to one of its atoms is too low, by up to about half where that atom is much the lighter.", "search": "The learned potential PET-MAD relaxed 40 starts, which were made by docking it at random sites. It then tried 16 changes to the lowest. Another learned potential relaxed 48 more starts. DFT relaxed 3 of the proposed structures.", "known_errors": ["Against 9 binding energies of H, O and small molecules on Ru, Rh and Ir, derived from measurements, the mean absolute error was 0.33 eV (29% of the mean size) in rev-vdW-DF2, 0.49 (43%) in r²SCAN+rVV10, 0.33 (29%) in optB88-vdW and 0.29 (25%) in RPBE. In rev-vdW-DF2, all of them were too strong. RPBE's error is mostly that of NH₃ and two alkanes, which it binds too weakly or not at all. In rev-vdW-DF2, 7 differences between them of over 0.2 eV (0.61 on average) were 25% off, and 100% had the right sign. So rev-vdW-DF2 missed our pass mark (0.2 eV and 25%, with differences under 50% off and 85% right in sign). Trends between faces are barely tested. No measured case had a halogen, a precursor or a large ligand, or was on Mo or a compound.", "A random 75 early fragments were searched again, about three times as hard and from another seed. In rev-vdW-DF2 that found a state over 0.1 eV lower (3% of a mean formation energy) in 6 of them, by at most 0.8 eV. The larger ones among them had had about 50 to 65 starts on PET-MAD, where later ones have 112."], "first_starts_that_became_something_else_on_PET-MAD": {"F* + Si*": 4}, "formation_energy_eV": {"reaction": "HF(g) + SiH4(g) → SiF* + 2.5 H2(g)", "rev-vdW-DF2": -1.77, "r²SCAN+rVV10": -1.83, "optB88-vdW": -1.67, "RPBE": -1.31, "range": "0.52 eV, 32% of their mean size (0.16 eV without RPBE)", "signs": "agree"}, "in_rev-vdW-DF2": {"bonded": "Si to 2 Si and 2 Ta", "bonds_to_the_slab_Å": {"Si2–Si(s)": [2.39, 2.43], "Si2–Ta(s)": [2.65, 2.7]}, "own_bonds_Å": {"F1–Si2": 1.62}, "bader_charge_e": -0.3, "bader_charges_e": {"F1": -0.86, "Si2": 0.56}, "work_function_eV": {"clean": 4.94, "with_it": 5.07}, "d_band_centre_of_the_bonded_atoms_when_clean_eV": 0.59, "largest_move_of_a_slab_atom_Å": 0.13, "wavenumbers_cm-1": "114 121 213 219 274 820", "poses_and_their_eV_above_it_on_the_structures_mesh": [["Si to 2 Si and 2 Ta", 0.0], ["Si to 3 Si and 2 Ta", 0.04], ["Si to 2 Si and 2 Ta", 0.04]], "structure_Å": "F1 0.00 0.00 1.95; Si2 0.35 0.16 0.38; Ta(s) -1.44 -0.39 -1.57; Ta(s) 1.56 -1.56 -1.23; Si(s) -0.61 2.14 -0.63; Si(s) 2.47 0.95 -0.40"}, "run_times": ["a search for a fragment's poses with the learned potential PET-MAD (89 atoms): 128 s on 16 vCPUs (AMD EPYC).", "relaxations with a learned potential, and not DFT (89 atoms): 9 s on one shared H100.", "rev-vdW-DF2 relaxation of a slab, 4 runs (87 to 89 atoms): 36 to 103 s each on 16 vCPUs (AMD EPYC).", "rev-vdW-DF2 single point on a slab, with a search for lower electronic states, 4 runs (87 to 89 atoms): 24 to 279 s each on 16 vCPUs (AMD EPYC).", "r²SCAN+rVV10 single point on a slab, with a search for lower electronic states, 2 runs (87 to 89 atoms): 109 to 124 s each on 16 vCPUs (AMD EPYC).", "optB88-vdW single point on a slab, with a search for lower electronic states, 2 runs (87 to 89 atoms): 45 to 47 s each on 16 vCPUs (AMD EPYC).", "RPBE single point on a slab, with a search for lower electronic states, 2 runs (87 to 89 atoms): 39 to 45 s each on 16 vCPUs (AMD EPYC).", "rev-vdW-DF2 force constants of an adsorbate by finite differences in the DFT code (89 atoms): 179 s on 16 vCPUs (AMD EPYC)."]}